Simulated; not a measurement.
{"formula": "CsDyCdTe3", "space_group": "Cmcm", "property": "lattice thermal conductivity", "of": {"temperature_K": 600}, "method": {"name": "the phonons' Boltzmann equation with three-phonon, four-phonon and isotope scattering, and wave-like tunnelling between branches, on forces from r²SCAN+rVV10", "program": "Our DFT code, phono3py 4.13 and FourPhonon 1.3, with our own scripts for the force constants", "known_error": "In our tests near 300 K, some in PBEsol, crystals that were too anharmonic for this method or had imaginary modes came out at 0.3 to 4 times the measured value."}, "notes": ["The crystal is taken as perfectly ordered, and any mixing of its elements on one kind of site, as in a solid solution, would usually lower the conductivity, and greatly if their masses differ widely.", "An element's sites are numbered in the order in which the structure lists them.", "Wavevectors q are in the reciprocal axes of the conventional cell. After ≡ comes the shortest equivalent one.", "Our tests of these vibrations against measurement had no crystal with a partly filled 4f shell in the core.", "The values leave out spin–orbit coupling.", "The remaining notes are on the crystal's structure and ground state.", "Dy is calculated as trivalent, with its 4f electrons held in the core, so their moment and levels are left out. Its PAW file is pslibrary's, regenerated with an added f projector that was set by agreement with VASP.", "The gap in r²SCAN+rVV10 is typically 20 to 30% too narrow, by our tests.", "With spin–orbit coupling a gap in r²SCAN+rVV10 is usually too narrow, so it needn't be nearer the real one than the gap without.", "The ground state's values with spin–orbit coupling are our DFT code's without it, plus the changes that VASP finds in r²SCAN, since our DFT code can't add it with our PAW files that hold 4f electrons in the core."], "caution": "Some of these results are doubtful; see the notes after them.", "values": {"conductivity_W_per_m_K": null}, "structure": {"cell": {"a": 4.488, "b": 16.724, "c": 11.759}, "sites": [["Cs", "4c", 0, 0.2514, 0.25], ["Dy", "4a", 0, 0, 0], ["Cd", "4c", 0, 0.5412, 0.25], ["Te", "4c", 0, 0.9358, 0.25], ["Te", "8f", 0, 0.3753, 0.545]], "relaxed_in": "r²SCAN+rVV10", "starting_structure": "a calculated one from the Materials Project"}, "ground_state": {"method": "r²SCAN+rVV10", "program": "our DFT code", "energy_above_hull_meV_per_atom": 0, "magnetic_order_without_4f_moments": "none"}, "notes_on_the_results": {"notes": ["The conductivity isn't settled, since in displacements as large as thermal motion's at 600 K the cubic forces are 31.3% of the harmonic ones, and we trust force constants of the lattice at rest only up to 30%. Its phonons' widths are on average 5.0% of their frequencies. The fitted force constants give no imaginary phonon.", "The solution itself came to 0.54 W/(m K), as a mean over directions. That and the figures below may be far off, and count as no values. In our tests, crystals that were too anharmonic mostly came out at 0.4 to 0.9 times their measured conductivities, but CuI at 4 times. The force constants were fitted to the forces in 118 randomly displaced supercells, with Born charges found by perturbation theory in our DFT code with r²SCAN.", "By direction, the solution came to 0.78 W/(m K) along a, 0.25 along b and 0.59 along c.", "The heat capacity is 1.12 MJ/(m³ K). In displacements as large as classical thermal motion's, the cubic forces are 31% of the harmonic ones. The strongest bonds set that figure, which says little of a loosely held atom. Over all the modes, most of which carry little heat, the phonons' widths are on average 5.0% of their frequencies. Four-phonon collisions make 20% of the scattering of those that carry the heat.", "Half of the heat is carried by phonons below 29 cm⁻¹, and nine tenths below 78, in a spectrum that reaches 174. Half is carried by free paths of over 7.3 nm, in modes that hold 2.2% of the heat capacity. Half is carried by phonons that are faster than 1.3 km/s, and half by those that live longer than 5.6 ps. These medians follow whichever modes still carry the heat, so more scattering can raise them. Those figures are of the mean over directions. In the worst one, half of the heat is carried by modes that hold 0.61% of the heat capacity, and the carriers' velocities have a median component that way of 0.73 km/s, and their lifetimes a median of 7.2 ps. In the best, those are 1.5%, 1.1 km/s and 5.7 ps.", "By frequency, in steps of 20 cm⁻¹ from zero, the shares of the heat are 28, 41, 15, 7, 2 and 3%, with 4% above 120. By branch, counted from the lowest at each wavevector, the first 6 carry 17, 19, 23, 7, 7 and 2%, and the other 30 together 25%.", "These are the 8 modes with the largest shares of the heat on this mesh of 750 wavevectors, each with its number of equivalent wavevectors, its frequency, speed and lifetime, and their joint share: branch 3 at q = (1/15, 0, 0), ×2, 14 cm⁻¹, 2.8 km/s, 46 ps, 4.0%; branch 3 at q = (1/15, 1/5, 1/5), ×8, 23 cm⁻¹, 2.6 km/s, 8.1 ps, 1.8%; branch 3 at q = (1/15, 0, 1/5), ×4, 22 cm⁻¹, 2.7 km/s, 11 ps, 1.6%; branch 3 at q = (0, 0, 1/5), ×2, 18 cm⁻¹, 2.9 km/s, 14 ps, 1.5%; branch 3 at q = (0, 1/5, 1/5), ×4, 19 cm⁻¹, 2.8 km/s, 9.8 ps, 1.5%; branch 3 at q = (1/15, 1/5, 0), ×4, 17 cm⁻¹, 2.7 km/s, 11 ps, 1.4%; branch 2 at q = (1/15, 0, 1/5), ×4, 14 cm⁻¹, 1.8 km/s, 21 ps, 1.3%; branch 2 at q = (0, 0, 1/5), ×2, 10 cm⁻¹, 1.7 km/s, 35 ps, 1.3%. The modes nearest Γ also stand for the longer waves that the mesh misses, so their shares, and those of the lowest frequencies, depend on the mesh. The four-phonon rates are sampled at random, so the lifetime and share of a mode that is scattered mostly that way can be far off.", "It would be 24% higher without four-phonon scattering, the same with one isotope of each element, and the same by relaxation times, which treat every collision as resisting the flow. Tunnelling between modes gives 18% of it, or 0.10 W/(m K), which is left out of the shares of the heat above. Our own correction for the longest sound waves, which phono3py's mesh samples poorly, gives 8% of the conductivity. In grains of 100 nm, whose walls scatter every phonon, it is 0.48 W/(m K), or 89% as much. That includes 0.10 W/(m K) of tunnelling, which was calculated again with the walls' scattering added to the modes' widths. Of the heat in those grains, tunnelling aside, half is carried below 32 cm⁻¹ and nine tenths below 81, and the lowest three branches carry 54%. With tunnelling, the conductivity within such a grain is 0.68 W/(m K) along a, 0.23 along b and 0.53 along c. Tunnelling isn't calculated again for the mean values without four-phonon scattering and with one isotope of each element, but is held at 0.10 W/(m K).", "By the fitted force constants, the lowest optical mode at Γ is 30 cm⁻¹, with 42% of its kinetic energy on Te (32% on Te2), 31% on Dy and 27% on Cs; and the lowest mode of the waves that double the cell, at the zone-boundary point q = (1, 0, 0) ≡ (0, 1, 0), is 17 cm⁻¹, moving the atoms mostly along c, with 52% of its kinetic energy on Te (28% on Te2 and 24% on Te1), 31% on Dy and 15% on Cd. Under 40 cm⁻¹ the fit can be off by tens of cm⁻¹, and can hide a weak instability. A mode can be low because its atoms are heavy, so these shares needn't show which atom is held most loosely.", "At 600 K its phonons are strongly damped. Heat then also shifts their frequencies, which is left out, and can change the value by a third or more. The 4f levels of Dy, which scatter phonons and hold heat in a real crystal, are left out.", "A separate calculation of its harmonic spectrum, by frozen waves, found no imaginary mode at its own wavevectors.", "The remaining notes are on the crystal's structure and ground state.", "The ground state's band edges weren't searched for again with spin–orbit coupling, so its gap with that may be too wide."]}, "run_times": {"this_property": ["Drawing of randomly displaced supercells: 2 s on 4 vCPUs (AMD EPYC).", "Our DFT code, r²SCAN+rVV10 single point, 122 runs: from 13 s (36 atoms, 8 k-points) to 62 s (60 atoms, 2×2×2 k-mesh) on 16 vCPUs (AMD EPYC), summing to 55 min.", "Our DFT code, r²SCAN DFPT permittivity and Born charges with their ground state (12 atoms, 48 k-points, 256-point k-mesh for the field's response in a reduced basis): 7.1 min on 16 vCPUs (AMD EPYC).", "phono3py and FourPhonon, phonon Boltzmann transport with three-phonon scattering and randomly sampled four-phonon processes, after a fit of force constants to given forces (12 atoms, 750 three-phonon q-points): 3.5 min on 16 vCPUs (AMD EPYC).", "Together these used 17 vCPU-hours."]}}